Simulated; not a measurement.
{"formula": "CdBeTe2", "space_group": "Cm", "property": "dielectric response", "method": {"name": "r²SCAN perturbation theory for the field, and r²SCAN+rVV10 finite displacements for the vibrations, at 0 K", "program": "dft", "known_error": "In our tests against measurements, in r²SCAN, electronic permittivities of main-group and closed-shell compounds were typically 4% too high (65 crystals), and static ones under 20 were 4% off (85, mostly measured at room temperature)."}, "notes": ["The indices and the reflectance, at normal incidence, hold well below the gap and above the vibrations, and the polarisability is by Clausius and Mossotti's relation. A single permittivity is a mean over directions, and the single index and the reflectance follow from the mean electronic permittivity. The principal indices are listed lowest first, and the birefringence is their spread.", "Tensors have x along a and y in the plane of a and b, and a Born tensor is that of the atom at its site's listed position, with a row for each direction of the field. An element's sites are numbered in the structure's order.", "The listed frequencies are harmonic, at Γ and transverse, with each degenerate set given once. Stability away from Γ wasn't calculated.", "The static permittivity is for a cell that keeps its shape, so it leaves out any part from a piezoelectric strain.", "The values leave out spin–orbit coupling.", "The remaining notes are on the crystal's structure and ground state.", "The gap in r²SCAN+rVV10 is typically 20 to 30% too narrow, by our tests.", "With spin–orbit coupling a gap in r²SCAN+rVV10 is usually too narrow, so it needn't be nearer the real one than the gap without."], "structure": {"cell": {"a": 14.109, "b": 4.234, "c": 7.558, "beta": 98.94}, "sites": [["Cd", "2a", 0, 0, 0], ["Cd", "2a", 0.2404, 0, 0.7276], ["Be", "2a", 0.4896, 0, 0.4739], ["Be", "2a", 0.7484, 0, 0.2456], ["Te", "2a", 0.2011, 0, 0.0803], ["Te", "2a", 0.4409, 0, 0.7684], ["Te", "2a", 0.665, 0, 0.5077], ["Te", "2a", 0.9244, 0, 0.3226]], "relaxed_in": "r²SCAN+rVV10", "starting_structure": "a calculated one from the Alexandria database"}, "values": {"static_permittivity": 9.87, "electronic_permittivity": 7.35, "ionic_permittivity": 2.52, "refractive_index": 2.71, "principal_refractive_indices": [2.682, 2.684, 2.766], "birefringence": 0.084, "reflectance_below_the_gap": 0.213, "electronic_polarisability_Å3_per_formula_unit": 18.1, "static_permittivity_tensor": [[9.65, 0, -0.15], [0, 10.0, 0], [-0.15, 0, 9.97]], "electronic_permittivity_tensor": [[7.21, 0, -0.05], [0, 7.19, 0], [-0.05, 0, 7.64]], "born_charges_e": [{"site": "Cd1", "mean": 2.12, "tensor": [[2.06, 0, 0.14], [0, 1.98, 0], [-0.04, 0, 2.32]]}, {"site": "Cd2", "mean": 2.13, "tensor": [[2.11, 0, -0.05], [0, 1.97, 0], [0.19, 0, 2.32]]}, {"site": "Be1", "mean": 1.64, "tensor": [[1.66, 0, -0.19], [0, 1.67, 0], [-0.05, 0, 1.58]]}, {"site": "Be2", "mean": 1.62, "tensor": [[1.62, 0, 0.05], [0, 1.82, 0], [-0.19, 0, 1.42]]}, {"site": "Te1", "mean": -1.85, "tensor": [[-1.67, 0, -0.02], [0, -2.06, 0], [-0.14, 0, -1.83]]}, {"site": "Te2", "mean": -1.98, "tensor": [[-1.86, 0, 0.06], [0, -1.73, 0], [0.15, 0, -2.34]]}, {"site": "Te3", "mean": -1.9, "tensor": [[-2.09, 0, 0.08], [0, -1.71, 0], [0.08, 0, -1.91]]}, {"site": "Te4", "mean": -1.78, "tensor": [[-1.84, 0, -0.06], [0, -1.93, 0], [-0.01, 0, -1.57]]}], "infrared_active_frequencies_cm-1": [32, 42, 56, 67, 73, 81, 123, 130, 141, 146, 148, 153, 157, 160, 162, 361, 380, 416, 432, 442, 454], "permittivity_that_each_adds": [0.0, 0.01, 0.25, 0.06, 0.0, 0.22, 0.14, 0.04, 0.04, 0.22, 0.07, 0.15, 0.07, 0.36, 0.02, 0.1, 0.3, 0.15, 0.17, 0.14, 0.04], "other_optical_frequencies_cm-1": [], "highest_polar_longitudinal_frequency_cm-1": 461}, "ground_state": {"method": "r²SCAN+rVV10", "program": "dft", "energy_above_hull_meV_per_atom": 38, "magnetic_order": "none"}, "notes_on_the_results": {"notes": ["Of the 2.52 that the ions add to the mean permittivity, 0.36 comes from the vibration at 160 cm⁻¹ (kinetic energy 55% Te and 45% Cd), 0.30 from that at 380 cm⁻¹ (94% Be) and 0.25 from that at 56 cm⁻¹ (68% Te and 28% Cd). The polar vibrations' mean frequency, weighted by what each adds and taken over inverse squares, is 117 cm⁻¹.", "The lowest optical vibration's kinetic energy is 54% Cd and 46% Te, and the highest one's 99% Be.", "The remaining notes are on the crystal's structure and ground state.", "Another structure of this formula, one built by analogy in space group I-42d, lies 20 meV per atom below the crystal."]}, "run_times": {"this_property": ["r²SCAN+rVV10 finite-difference Γ-point phonons with their ground state (8 atoms, 80 k-points): 1.7 min on 16 vCPUs (AMD EPYC).", "r²SCAN DFPT permittivity and Born charges with their ground state (8 atoms, 80 k-points, 300-point k-mesh for the density and further k-points of its own for the field's response): 65 s on 16 vCPUs (AMD EPYC).", "Together these used 45 vCPU-minutes."]}}